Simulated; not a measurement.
{"formula": "Cs2Ce2PuS6", "space_group": "C2/m", "property": "band gap", "method": {"name": "HSE06, without phonons or spin–orbit coupling", "program": "dft", "known_error": "We have no test on such magnets, and in our tests on four magnetic dioxides of actinides HSE06 missed the measured gap by 0.3 eV on average."}, "notes": ["HSE06 with spin–orbit coupling isn't set up here for magnets.", "Spin–orbit coupling, which is left out, splits a partly filled f shell, and may change this gap markedly.", "Coordinates of k are in the reciprocal axes of the conventional cell.", "The remaining notes are on the crystal's structure and ground state.", "r²SCAN leaves the 4f electron of trivalent Ce at the Fermi level, which can make an insulator a metal. A partly filled 4f shell has several states in r²SCAN, and a calculation can end in one that is up to 0.1 eV per atom above the lowest.", "A partly filled 5f shell has several states in r²SCAN, and a calculation can end in one that is up to 0.1 eV per atom above the lowest, with another gap and another ranking of the magnetic orders.", "r²SCAN+rVV10 can give a metal moments that are too large, or that the real one lacks, and can choose the wrong order."], "caution": "The crystal's structure or ground state is in some doubt; see the notes after the results.", "values": {"band_gap_eV": 0.89, "gap_type": "direct", "valence_top_at": "zone-boundary point k = (0, 0, 0.5)", "conduction_bottom_at": "zone-boundary point k = (0, 0, 0.5)", "least_direct_gap_eV": 0.89, "band_gap_with_spin_orbit_eV": null}, "structure": {"cell": {"a": 7.16, "b": 12.441, "c": 8.462, "beta": 106.45}, "sites": [["Cs", "4g", 0, 0.1667, 0], ["Ce", "4h", 0, 0.3339, 0.5], ["Pu", "2c", 0, 0, 0.5], ["S", "4i", 0.2707, 0, 0.3212], ["S", "8j", 0.2244, 0.1674, 0.6788]], "relaxed_in": "r²SCAN+rVV10", "starting_structure": "a calculated one from the Alexandria database"}, "ground_state": {"method": "r²SCAN+rVV10", "program": "dft", "energy_above_hull_meV_per_atom": 12, "band_gap_eV": 0.0, "band_gap_with_spin_orbit_eV": 0.0, "magnetic_order": "ferromagnetic", "kind_of_order_is_decided_in_this_method": false}, "notes_on_the_results": {"notes": ["Both edges belong to the majority spin.", "The valence bands are as high at Γ, to within 0.01 eV.", "The conduction bands are as low at the zone-boundary point k = (0, 1, 0), to within 0.01 eV.", "The structure was relaxed as a metal's, since r²SCAN+rVV10 leaves it no gap.", "The remaining notes are on the crystal's structure and ground state.", "The ground state's moments on plutonium are the spins alone, without the orbital moments that spin–orbit coupling brings. The real moments on plutonium, and their order, may be quite different, or they may vanish.", "The magnetic order is undecided, since the lowest states are too close to rank with confidence.", "The ground state's Fermi level lies less than 0.1 eV below a gap of about 0.6 eV, with 1 hole between them for every 11 atoms. r²SCAN puts the filled 5f levels of plutonium too high and the empty ones too low, which can close a gap, and then makes its magnetic order unreliable."]}, "run_times": {"this_property": ["HSE06 single point with band energies, 2 runs (11 atoms, 48 k-points, bands at 5 k-points, spin-polarised): 39 to 44 min each on 16 vCPUs (Intel Xeon).", "PBEsol+U single point, 2 runs (11 atoms, 8 k-points, spin-polarised): 39 s to 3.5 min each on 4 vCPUs (Intel Xeon).", "PBEsol+U search for the lowest filling of the orbitals (11 atoms, 8 k-points, spin-polarised, light settings): 4.9 min on 4 vCPUs (Intel Xeon).", "HSE06 single point with band energies, with its SCF unconverged, 2 runs (11 atoms, 48 k-points, bands at 5 k-points, spin-polarised): 2.6 to 3.9 min each on 32 vCPUs (Intel Xeon).", "Together these used 26 vCPU-hours."]}}